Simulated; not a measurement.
{"formula": "AgIn3P2Se2", "space_group": "P-4m2", "property": "vacancy", "of": {"defect": "P vacancy", "charge": 0}, "method": {"name": "r²SCAN+rVV10 supercell, relaxed in a fixed cell", "program": "dft", "known_error": "In 25 pure metals the vacancy's energy was 0.3 eV from the measured one on average and up to 1.1 eV off, and five vacancies other than O's in compounds with a gap were 0.2 to 1.1 eV too low; no alloy or metallic compound was checked, and of magnetic compounds only two oxides, whose O vacancies were 0.3 and 0.9 eV too high."}, "notes": ["It is in a supercell of 64 atoms that repeats every 11.8 Å.", "In the compound the chemical potential of P is at most its element's, and wherever it is lower, the vacancy costs less by as much.", "Only the neutral defect was calculated, though in a crystal with a gap a charged one may cost less.", "The remaining notes are on the crystal's structure and ground state.", "r²SCAN+rVV10 puts Cu's and Ag's filled d levels too high, so such a compound's gap is typically 0.6 to 1.1 eV too narrow, and can close."], "caution": "Some of these results are doubtful; see the notes after them.", "structure": {"cell": {"a": 4.175, "c": 12.172}, "sites": [["Ag", "1a", 0, 0, 0], ["In", "1d", 0, 0, 0.5], ["In", "2f", 0.5, 0.5, 0.2597], ["P", "2g", 0, 0.5, 0.3795], ["Se", "2g", 0, 0.5, 0.8686]], "relaxed_in": "r²SCAN+rVV10", "starting_structure": "a calculated one, made by putting other elements into a structure from the Materials Project or the Crystallography Open Database and relaxing it with the learned potential PET-OMat"}, "values": {"formation_energy_with_its_atom_put_in_its_element_eV": 2.98, "the_same_with_no_atom_moved_eV": 3.05, "element_as": "black P (space group Cmce; measured enthalpies usually start from red P or else from white P, which lies higher)", "change_of_net_moment_muB": 0.9}, "ground_state": {"method": "r²SCAN+rVV10", "program": "dft", "energy_above_hull_meV_per_atom": 12, "magnetic_order": "none"}, "notes_on_the_results": {"notes": ["In the unrelaxed cell, electrons or holes crowd the bands, for which our own rough estimate has taken 0.33 eV off. Without such corrections, relaxing gains 0.40 eV.", "Relaxing moves the nearest atoms: 4 In by 0.23 to 0.39 Å inwards. The distances that shorten by 0.4 Å or more, to under 3.6 Å, are 4 In–In from 4.16 to 3.58 Å.", "The crystal's gap in r²SCAN+rVV10 is 0.44 eV, and the vacancy leaves 1.0 electrons in levels about 0.1 eV under the conduction band. In so small a cell, the vacancy's energy can lie 0.5 eV from a lone one's.", "A learned potential (PET-OMat) gave DFT its first guess, and found no other low minimum by pushing the atoms around this vacancy. From the undistorted crystal, DFT reached the same energy."]}, "run_times": {"this_property": ["The learned potential PET-OMat, relaxations of a supercell with a vacancy (63 atoms, 1 defect position): 47 s on 16 vCPUs (AMD EPYC).", "r²SCAN+rVV10 relaxation in a fixed cell, 5 runs (8 k-points): from 51 s (64 atoms, 7 steps) to 70 s (63 atoms, 7 steps) on 16 vCPUs (AMD EPYC), summing to 5.3 min.", "r²SCAN+rVV10 single point, 6 runs (63 atoms, spin-polarised): from 55 s (8 k-points) to 2.5 min (36 k-points) on 16 vCPUs (AMD EPYC), summing to 8.1 min.", "r²SCAN+rVV10 single point, 2 runs (8 atoms): 10 s (64 k-points) and 18 s (288 k-points) on 4 vCPUs (AMD EPYC).", "Together these used 3.8 vCPU-hours.", "Its runs, timed or not, include those on the perfect crystal, but not any shared ones behind its element's energy."]}}